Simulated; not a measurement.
{"formula": "Rb2PuO2F4", "space_group": "C2/m", "property": "magnetic ground state among collinear orders", "method": {"name": "r²SCAN+U (U = 1 eV on Pu)", "program": "dft", "known_error": "Our tests don't give its error for the magnetic order of a compound of Np or Pu, and it can choose the wrong order, or give one to a crystal that really has none."}, "notes": ["The moments are spins alone, and a site's is that within a sphere whose radius is about 0.4 of its atom's shortest bond.", "The values with spin–orbit coupling rest on a further run, with no atom moved and the spins started along c. All the others leave it out. A small change in an actinide's spin doesn't show that the coupling matters little.", "The moments on plutonium are the spins alone, without the orbital moment, which opposes the spin and is usually as large or larger. The real moments on plutonium, and their order, may be quite different, or they may vanish."], "caution": "Some of these results are doubtful; see the notes after them.", "structure": {"cell": {"a": 10.52, "b": 6.485, "c": 4.703, "beta": 88.88}, "sites": [["Rb", "4i", 0.3408, 0, 0.2979], ["Pu", "2a", 0, 0, 0], ["O", "4i", 0.1292, 0, 0.7554], ["F", "8j", 0.0986, 0.2531, 0.2186]], "relaxed_in": "r²SCAN+U (U = 1 eV on Pu)", "starting_structure": "a calculated one, made by putting other elements into a structure from the Materials Project or the Crystallography Open Database and relaxing it with the learned potential PET-OMat"}, "values": {"magnetic_order": "ferromagnetic", "kind_of_order_is_decided_in_this_method": false, "net_moment_μB_per_formula_unit": 2.0, "magnetisation_T": 0.15, "site_moments_μB": {"Pu": 1.66, "O": -0.1}, "with_spin_orbit": {"sizes_of_spin_moments_μB": {"Pu": 1.53}, "net_spin_moment_μB_per_formula_unit": 1.87}, "without_it_on_the_same_k_points": {"sizes_of_spin_moments_μB": {"Pu": 1.66}, "net_spin_moment_μB_per_formula_unit": 2.0}, "list_of_orders": [{"order": "parallel spins", "energy_meV_per_magnetic_atom": 0}, {"order": "spins opposed in none of the Pu–Pu pairs at 4.70 Å and all at 6.18 Å", "energy_meV_per_magnetic_atom": 0.1}, {"order": "spins opposed in none of the Pu–Pu pairs at 4.70 Å and half at 6.18 Å", "energy_meV_per_magnetic_atom": 0.1}, {"order": "spins opposed in all of the Pu–Pu pairs at 4.70 Å and none at 6.18 Å", "energy_meV_per_magnetic_atom": 0.1}]}, "ground_state": {"method": "r²SCAN+U", "program": "dft", "energy_above_hull_meV_per_atom": 0}, "notes_on_the_results": {"notes": ["By their coarse meshes of k-points, the list's energies can be several meV off.", "The lowest orders that were compared lie within 1 meV per magnetic atom of each other, so in this method the crystal would order only below about 10 K, if at all, unless other pairs of spins couple more strongly.", "The magnetic order is undecided, since the lowest states are too close to rank with confidence. One of them has opposed spins and no net moment, and the values are for another.", "This is the lowest state found from seven collinear starts. The list's distances and energies, per Pu, are from rougher runs with fewer k-points, on the structure relaxed from parallel spins. With the full k-points, and relaxed only where that promised a gain, the best other state lies within 0.1 meV per Pu of it. In the rougher runs, an opposed order at +0.2 meV per Pu has a gap in r²SCAN+U that is 0.07 eV wider than parallel spins'. The list leaves out further states, from +0.2 up.", "The electrons with a U may settle in several states, and this is the lowest that a search found in this cell."]}}